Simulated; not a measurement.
{"formula": "LaCe2YN4", "space_group": "P2/m", "property": "magnetic ground state among collinear orders", "method": {"name": "r²SCAN", "program": "dft", "known_error": "On compounds of Ce, Yb and the actinides in our tests, it told rightly whether a magnet has a net moment or is an antiferromagnet in 29 of 41, and gave moments to 30 of 43 that have no magnetic order. Its competing phases and elements may have used any of our builds. Put on one zero, their energies agreed within 0.13 meV per atom in nine of ten, but about one magnetic run in fifty ended in another state."}, "notes": ["The moments are spins alone, and a site's is that within a sphere whose radius is about 0.4 of its atom's shortest bond.", "A label such as Ce1 counts that element's sites, in the structure's order.", "r²SCAN leaves the 4f electron of trivalent Ce at the Fermi level, which can make an insulator a metal. A partly filled 4f shell has several states in r²SCAN, and a calculation can end in one that is up to 0.1 eV per atom above the lowest.", "r²SCAN can give a metal moments that are too large, or that the real one lacks, and can choose the wrong order.", "The moment on Ce is the spin alone, without the orbital moment, which opposes the spin and is usually larger."], "caution": "Some of these results are doubtful; see the notes after them.", "values": {"magnetic_order": "antiferromagnetic", "kind_of_order_is_decided_in_this_method": true, "net_moment_μB_per_formula_unit": 0.0, "site_moments_μB": {"Ce1": [0.67, -0.67], "Ce2": [0.28, -0.28]}, "list_of_orders": [{"order": "the ground state's order (spins opposed in none of the Ce1–Ce1 pairs at 3.59 Å, none of the Ce1–Ce2 pairs at 3.60 Å, all of the Ce1–Ce1 pairs at 6.21 Å and none at 6.25 Å)", "energy_meV_per_magnetic_atom": -9.9}, {"order": "parallel spins", "energy_meV_per_magnetic_atom": 0}, {"order": "spins opposed in none of the Ce1–Ce1 pairs at 3.59 Å, none at 6.21 Å and all at 6.25 Å (0.7 μB on only half of the Ce)", "energy_meV_per_magnetic_atom": 8.8}, {"order": "spins opposed in all of the Ce1–Ce1 pairs at 3.59 Å, half of the Ce1–Ce2 pairs at 3.60 Å, none of the Ce1–Ce1 pairs at 6.21 Å and all at 6.25 Å", "energy_meV_per_magnetic_atom": 9.3}]}, "structure": {"cell": {"a": 6.212, "b": 3.588, "c": 6.249, "beta": 109.36}, "sites": [["La", "1a", 0, 0, 0], ["Ce", "1e", 0.5, 0.5, 0], ["Ce", "1g", 0.5, 0, 0.5], ["Y", "1f", 0, 0.5, 0.5], ["N", "2m", 0.2516, 0, 0.7394], ["N", "2n", 0.261, 0.5, 0.2671]], "relaxed_in": "r²SCAN", "starting_structure": "a calculated one from the Alexandria database"}, "ground_state": {"method": "r²SCAN", "program": "dft", "energy_above_hull_meV_per_atom": 26}, "notes_on_the_results": {"notes": ["By their coarse meshes of k-points, the list's energies can be several meV off.", "Spins are parallel out to 3.59 Å, and opposed in all of the Ce1–Ce1 pairs at 6.21 Å and in none at 6.25 Å. That leaves out the Ce atoms with smaller moments. The spins form alternating (100) layers, 5.9 Å apart.", "This is the lowest state found from 13 collinear starts. The list's distances and energies, per magnetic atom, are from rougher runs with fewer k-points, on the structure relaxed from parallel spins. With the full k-points, and relaxed only where that promised a gain, this state lies 11.6 meV per magnetic atom below parallel spins. Relaxing this order promised next to no gain, so its structure is the one to which the parallel start relaxed. The list leaves out further states, from +8.8 up. The atoms that count as magnetic here are half of the Ce."]}}